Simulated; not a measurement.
{"formula": "AuIn3Sn", "space_group": "C2/m", "property": "orbital make-up of the electronic states", "method": {"name": "r²SCAN, with Löwdin's projections of the states", "program": "our DFT code", "known_error": "In our tests on 61 crystals, our DFT code and VASP agreed within 0.05 eV on a centre and 1 point on a share nine times in ten, but another choice of orbitals often changes a share by 10 to 60% of itself, and typically moves a centre by 0.1 eV, or by 0.3 for an early metal's d and 0.7 for a metal's p."}, "notes": ["Our DFT code projects the states on free atoms' orbitals, made orthogonal by Löwdin's method, and our own script averages over energy, so counts and shares are approximate.", "A shell's centre is the mean energy of the middle 80% of its filled states, over all its element's atoms, and its marks are the means around their 10% and 90% points. Its count includes its share of the bonds, so a formally empty shell has one too.", "Energies are from the Fermi level, and states are counted down to −12 eV, or −17 for In 5s, In 5p, Sn 5s and Sn 5p. A shell may have gaps between its marks, so its centre is a mean and needn't be a level. Weight in a distant band can pull a mark far out, and the centre too.", "Densities of states are of both spins, and are converged to about 5%, except beside narrow peaks and in dips. Those at the Fermi level are averaged over about 0.1 eV, so beside a steep edge they take in its tail.", "The rest of the states lies in shells that aren't named, such as most elements' outer s, or in no orbital, as between the atoms. Most metals' empty p shells aren't projected on, so their neighbours' counts and shares take in part of that weight.", "These states are calculated without spin–orbit coupling, which would split Au 5d, In 5p and Sn 5p.", "The remaining notes are on the crystal's structure and ground state.", "r²SCAN puts grey tin, the reference for Sn, about 0.1 eV per atom too far below white tin, the metal (against the real difference in Mehl et al., arXiv:2010.07168). So a metal's formation energy can be about 0.1 eV too high for each Sn atom, as our fit to measured intermetallics also finds, with a wide scatter. That changes its energy above the hull only where elemental Sn is a competing phase."], "structure": {"cell": {"a": 10.88, "b": 8.909, "c": 6.638, "beta": 127.11}, "sites": [["Au", "4i", 0.2428, 0, 0.358], ["In", "4i", 0.4507, 0, 0.2196], ["In", "8j", 0.2273, 0.303, 0.2488], ["Sn", "4i", 0.0628, 0, 0.8096]], "relaxed_in": "r²SCAN", "starting_structure": "a calculated one from the Alexandria database"}, "values": {"filled_shells": {"Au 5d": {"electrons_per_atom": 9.5, "centre_eV": -5.4, "lower_mark_eV": -6.4, "upper_mark_eV": -4.0}, "In 5s": {"electrons_per_atom": 1.3, "centre_eV": -4.91, "lower_mark_eV": -8.5, "upper_mark_eV": -1.2}, "In 5p": {"electrons_per_atom": 1.8, "centre_eV": -3.53, "lower_mark_eV": -8.1, "upper_mark_eV": -0.5}, "Sn 5s": {"electrons_per_atom": 1.6, "centre_eV": -6.67, "lower_mark_eV": -9.6, "upper_mark_eV": -2.0}, "Sn 5p": {"electrons_per_atom": 2.4, "centre_eV": -2.99, "lower_mark_eV": -7.2, "upper_mark_eV": -0.5}}, "states_at_the_fermi_level_per_eV_per_atom": 0.42, "mean_states_per_eV_per_atom_in_ranges_from_the_fermi_level": {"−1.5 to 0 eV": 0.45, "−0.3 to 0 eV": 0.42, "0 to 0.3 eV": 0.39, "0 to 1.5 eV": 0.39}, "shares_at_the_fermi_level_percent": {"In 5p": 49, "Sn 5p": 24, "In 5s": 14, "Sn 5s": 4, "Au 5d": 3, "the rest": 6}, "states_at_the_fermi_level_per_eV_per_atom_of_its_element": {"Au 5d": 0.064, "In 5s": 0.1, "In 5p": 0.34, "Sn 5s": 0.077, "Sn 5p": 0.49}}, "ground_state": {"method": "r²SCAN", "program": "our DFT code", "energy_above_hull_meV_per_atom": 123, "magnetic_order": "none"}, "notes_on_the_results": {"notes": ["Within 1.5 eV of the Fermi level the density of states, per eV and atom and averaged over about 0.1 eV, is highest (0.51) at +1.00 eV. Within 1.5 eV of the Fermi level it is lowest (0.21) at +0.55 eV."]}, "run_times": {"this_property": ["Our DFT code, r²SCAN single point with density of states (10 atoms, 252 k-points, 1,573-point k-mesh for the density of states): 36 s on 16 vCPUs (AMD EPYC)."]}}